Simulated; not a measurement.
{"title": "The residual resistivity of TiSi2 (C54) with Co on sites of Ti, 2.9 for each 100 of all its sites, which is 9% of its Ti sites", "composition, at.%": {"Ti": 30.5, "Si": 66.7, "Co": 2.9}, "the perfect crystal": "TiSi2 (C54), Fddd (70)", "series": ["The residual resistivity of TiSi2 (C54) with Co on sites of Ti", "The residual resistivity of TiSi2 (C54) with defects, about 3 for each 100 of all the crystal's sites", "The residual resistivity of silicides with Co on sites of the other element, about 3 for each 100 of all the crystal's sites"], "method": "The Kubo–Greenwood formula, summed by our own script on the levels and velocities of plane-wave PAW DFT in VASP 6.6.1, in r²SCAN, PBEsol and LDA, all on structures that PBEsol relaxed at 400 eV on 2×2×2 k-points. Each method has one self-consistent run on each cell, on 8 other inequivalent k-points, at 400 eV, with a Gaussian smearing of 0.1 eV and the PBE PAW datasets Si, Ti_pv and Co. These cells have no spin, since PBEsol, begun with parallel moments, had kept none over 0.15 μB by the end of its relaxation, though its iterations can lose weak ones. A periodic cell conducts perfectly by itself, so each one's conductivity, as a mean over directions, was summed with an added scattering rate η of 0.1 to 0.5 eV (a Lorentzian's half width), and fitted to 1/(ρ + aη) + cη. The result is the cells' mean ρ, and the extrapolation is our own. The atoms are at rest, so it leaves out phonons, as well as grain boundaries, surfaces, spin–orbit coupling and localisation beyond the cell.", "structures found by": "Three supercells of different shapes each had 70 Ti and 140 Si sites. In each, 6 random Ti atoms were replaced by Co. Each cell was shaken and relaxed on the learned potential PET-MAD, and PBEsol then relaxed its atoms and its cell. The disorder is frozen in, and wasn't annealed. We didn't calculate whether the crystal would hold so much, or would hold it in this form, so a real film may instead have other defects, clusters or a second phase.", "our tests": "We compared about 680 of our results with about 3 defects for each 100 sites, in PBEsol, with the dilute limit by another method and program, which they needn't match exactly. In hosts with ample carriers, about 530 defects with no spin gave a median of 0.99 times that limit, with four fifths between 0.78 and 1.22 times, and all between 0.3 and 2.5. Another 70 weak scatterers, whose limit is under 5 µΩ·cm, gave 0.8 to 2.3 times, and 34 that were run with spin 0.2 to 1.9. In semimetals and other hosts with few carriers, 46 gave 0.1 to 3.3 times. That leaves out the cases that we call unresolved and ten whose guests lay in another place, and no larger amount was compared. The functionals share these errors, so their spread is no bound on them.", "lab check": "This method narrowly passed its lab check on crystals. r²SCAN (or PBEsol, for three with moments) was off by a factor of 1.32 on average, where our limit for passing is 1.35, against the measured residual resistivities of 21 crystals with 2 to 26% of vacancies or solutes. It gave 0.6 to 1.3 times the measured value, but 3.5 times for one nitride whose perfect crystal is unstable. It put in the right order all ten pairs that differ only in amount, and whose measured values differ by over 20%. None had interstitials or exchanged atoms, and none was of NiAl, TiN, Ru, Mo, Rh or Ir.", "results": {"r²SCAN": {"the residual resistivity, in µΩ·cm": 113, "the same from each cell alone, µΩ·cm": [124, 114, 102], "the same from η of 0.2 to 0.6 eV, µΩ·cm": 118, "the same for the perfect crystal, which should give zero, µΩ·cm": 1.1, "states at the Fermi level, per eV and atom": 0.35, "the perfect crystal's states there": 0.36}, "PBEsol": {"the residual resistivity, in µΩ·cm": 115, "the same from each cell alone, µΩ·cm": [126, 117, 103], "the same from η of 0.2 to 0.6 eV, µΩ·cm": 120, "the same for the perfect crystal, which should give zero, µΩ·cm": 1.4, "states at the Fermi level, per eV and atom": 0.38, "the perfect crystal's states there": 0.39}, "LDA": {"the residual resistivity, in µΩ·cm": 116, "the same from each cell alone, µΩ·cm": [127, 118, 103], "the same from η of 0.2 to 0.6 eV, µΩ·cm": 120, "the same for the perfect crystal, which should give zero, µΩ·cm": 1.4, "states at the Fermi level, per eV and atom": 0.38, "the perfect crystal's states there": 0.4}}, "the methods' range, as % of their mean": 3, "the resistivity over the number of defects for each 100 of all the sites, µΩ·cm": {"r²SCAN": 40, "PBEsol": 40, "LDA": 41}, "each element's rough share of the states at the Fermi level within the atoms' spheres, in r²SCAN, %": {"Ti": 69, "Si": 17, "Co": 14}, "the relaxed cells, in PBEsol": {"density, g/cm³": 4.27, "the perfect crystal's density, g/cm³": 4.18, "swelling over the perfect crystal with as many sites, % by volume (unsure by 0.5 points or more)": -1.3, "the largest principal strain of any cell against the perfect crystal, at equal volumes, % (unsure by up to 2 points)": 0.4, "rms move of the atoms from their sites, Å": 0.04, "shortest and typical distance from an atom of the first element to the nearest of the second, Å": {"Co–Co": [3.33, 4.35], "Co–Ti": [3.09, 3.13], "Co–Si": [2.37, 2.42], "Ti–Ti": [3.08, 3.14], "Ti–Si": [2.48, 2.52], "Si–Si": [2.45, 2.5]}}, "the first cell": {"vectors, Å": [[-4.722, -12.205, 4.244], [4.72, 4.073, 12.743], [-11.807, 8.14, 4.252]], "atoms, Å": [["Si", -15.3, -3.38, 10.54], ["Si", -3.53, -8.86, 6.37], ["Si", -14.16, -2.76, 12.72], ["Si", -2.33, -5.41, 8.57], ["Si", -3.54, -3.37, 6.39], ["Si", -3.53, -0.71, 6.34], ["Si", -2.36, -2.76, 8.5], ["Si", -2.36, 2.73, 8.49], ["Si", -1.19, 0.71, 6.36], ["Si", -1.18, 3.35, 6.37], ["Si", -0.01, 1.34, 8.49], ["Si", -4.72, -5.4, 12.76], ["Si", -3.55, -7.46, 10.58], ["Si", -3.58, -4.73, 10.66], ["Si", -2.31, -6.79, 12.66], ["Si", -2.37, -1.33, 12.73], ["Si", -1.19, -3.36, 10.62], ["Si", -1.19, -0.7, 10.6], ["Si", 0.0, -2.76, 12.74], ["Si", 0.04, 2.75, 12.8], ["Si", 1.18, 0.73, 10.62], ["Si", 1.18, 3.35, 10.62], ["Si", 2.32, 1.33, 12.81], ["Si", -2.36, -5.38, 16.99], ["Si", -1.17, -7.42, 14.83], ["Si", -1.17, -4.77, 14.86], ["Si", -4.73, -10.84, 4.2], ["Si", -4.73, -5.35, 4.25], ["Si", 1.18, -3.34, 14.86], ["Si", 1.17, -0.71, 14.87], ["Si", -2.36, -6.81, 4.25], ["Si", -2.41, -1.35, 4.17], ["Si", -1.18, -3.39, 2.16], ["Si", -1.16, -0.67, 2.1], ["Si", -11.82, 5.42, 8.52], ["Si", -4.71, -9.48, 8.48], ["Si", -5.91, 0.74, 6.39], ["Si", -5.91, 3.36, 6.37], ["Si", -4.74, 1.31, 8.51], ["Si", -9.45, -5.39, 12.74], ["Si", -3.55, 4.76, 6.37], ["Si", -8.26, -4.77, 10.62], ["Si", -2.36, 5.4, 8.49], ["Si", -7.07, -1.35, 12.7], ["Si", -5.91, -3.36, 10.61], ["Si", -5.91, -0.71, 10.6], ["Si", -4.73, -2.74, 12.74], ["Si", -4.73, 2.75, 12.76], ["Si", -3.54, 0.7, 10.62], ["Si", -3.54, 3.37, 10.63], ["Si", -2.37, 1.34, 12.75], ["Si", -2.36, 6.81, 12.75], ["Si", -1.17, 4.78, 10.61], ["Si", -5.9, -4.76, 14.87], ["Si", 0.01, 5.39, 12.74], ["Si", -4.73, -1.3, 16.97], ["Si", -3.55, -3.36, 14.87], ["Si", -3.54, -0.7, 14.86], ["Si", -2.36, -2.72, 16.98], ["Si", -7.03, -1.36, 4.31], ["Si", -1.19, 0.71, 14.85], ["Si", -1.2, 3.36, 14.89], ["Si", -4.72, -2.7, 4.25], ["Si", -4.72, 2.75, 4.25], ["Si", -3.55, 0.69, 2.11], ["Si", -8.26, -8.84, 6.37], ["Si", -2.37, 1.31, 4.23], ["Si", -7.09, -5.37, 8.5], ["Si", -5.9, -7.43, 6.35], ["Si", -5.9, -4.77, 6.37], ["Si", -4.71, -6.81, 8.48], ["Si", -4.77, -1.32, 8.43], ["Si", -8.27, 4.8, 6.38], ["Si", -13.03, -4.75, 10.58], ["Si", -7.09, 5.41, 8.5], ["Si", -11.79, -1.3, 12.76], ["Si", -10.62, -3.32, 10.62], ["Si", -10.57, -0.7, 10.67], ["Si", -9.43, -2.78, 12.75], ["Si", -9.47, 2.72, 12.75], ["Si", -8.33, 0.7, 10.7], ["Si", -8.29, 3.34, 10.62], ["Si", -7.07, 1.35, 12.78], ["Si", -7.08, 6.81, 12.75], ["Si", -5.91, 4.76, 10.63], ["Si", -5.91, 7.43, 10.63], ["Si", -4.72, 5.4, 12.75], ["Si", -9.45, -1.3, 17.0], ["Si", -8.27, -3.34, 14.87], ["Si", -8.3, -0.7, 14.79], ["Si", -7.09, -2.73, 16.98], ["Si", -7.05, 2.75, 17.04], ["Si", -5.9, 0.71, 14.88], ["Si", -5.9, 3.37, 14.88], ["Si", -4.77, 1.35, 17.06], ["Si", -9.45, 2.75, 4.25], ["Si", -3.54, 4.78, 14.87], ["Si", -3.55, 7.43, 14.87], ["Si", -7.09, 1.32, 4.25], ["Si", -11.8, -5.35, 8.49], ["Si", -10.63, -7.43, 6.37], ["Si", -10.63, -4.75, 6.37], ["Si", -9.45, -6.79, 8.49], ["Si", -9.49, -1.31, 8.42], ["Si", -8.25, -3.4, 6.37], ["Si", -8.22, -0.66, 6.37], ["Si", -7.06, -2.71, 8.44], ["Si", -7.09, 2.75, 8.51], ["Si", -12.98, 0.71, 10.62], ["Si", -1.19, -4.78, 6.39], ["Si", -11.86, 1.35, 12.76], ["Si", 0.0, -1.33, 8.48], ["Si", -10.64, 4.77, 10.63], ["Si", -10.64, 7.45, 10.62], ["Si", -9.46, 5.4, 12.75], ["Si", 2.38, 2.77, 8.51], ["Si", -8.26, 8.85, 10.63], ["Si", -12.96, -0.69, 14.88], ["Si", -7.09, 9.47, 12.77], ["Si", -0.04, -5.4, 12.69], ["Si", -10.57, 0.7, 14.86], ["Si", -10.61, 3.35, 14.86], ["Si", -9.45, 1.31, 17.0], ["Si", -9.45, 6.84, 17.0], ["Si", -8.28, 4.79, 14.88], ["Si", -8.27, 7.44, 14.88], ["Si", -7.09, 5.38, 17.0], ["Si", -7.13, 10.84, 17.03], ["Si", -5.91, 8.87, 14.88], ["Si", -10.59, -0.7, 19.2], ["Si", -9.45, 5.38, 4.26], ["Si", -14.14, -1.34, 8.5], ["Si", -8.31, 0.7, 19.13], ["Si", -12.99, -0.72, 6.39], ["Si", -11.73, -2.7, 8.48], ["Si", -11.82, 2.74, 8.51], ["Si", -10.63, 0.75, 6.38], ["Si", -10.64, 3.35, 6.38], ["Si", -9.45, 1.3, 8.51], ["Si", -9.44, 6.83, 8.5], ["Ti", -2.33, -8.16, 8.48], ["Ti", -1.17, 2.03, 10.63], ["Ti", -2.4, -0.02, 8.47], ["Ti", -3.52, -6.1, 14.85], ["Ti", 0.04, 4.09, 8.47], ["Ti", -1.18, -2.02, 14.86], ["Ti", -2.36, -4.05, 12.75], ["Ti", 0.0, -0.01, 12.73], ["Ti", -5.87, -10.2, 6.35], ["Ti", 2.38, 4.09, 12.73], ["Ti", -3.53, -6.09, 6.38], ["Ti", -4.7, -8.14, 4.24], ["Ti", -1.22, -2.04, 6.36], ["Ti", -2.4, -4.07, 4.27], ["Ti", 1.19, 2.04, 6.37], ["Ti", -0.01, -0.02, 4.21], ["Ti", -3.54, 6.1, 10.62], ["Ti", -4.73, 4.08, 8.5], ["Ti", -5.94, -1.99, 14.85], ["Ti", -7.09, -4.06, 12.74], ["Ti", -3.53, 2.04, 14.9], ["Ti", -4.75, 0.0, 12.74], ["Ti", -1.17, 6.1, 14.87], ["Ti", -2.33, 4.06, 12.75], ["Ti", -8.26, -6.1, 6.36], ["Ti", -4.72, -4.05, 16.99], ["Ti", -7.09, -4.03, 4.24], ["Ti", -3.55, 2.02, 6.37], ["Ti", -4.73, 0.01, 4.25], ["Ti", -5.88, -6.1, 10.61], ["Ti", -7.08, -8.13, 8.49], ["Ti", -3.56, -2.03, 10.6], ["Ti", -4.7, -4.11, 8.52], ["Ti", -10.62, -2.03, 14.88], ["Ti", -11.81, -4.05, 12.74], ["Ti", -8.27, 2.05, 14.89], ["Ti", -5.91, 6.1, 14.88], ["Ti", -7.1, 4.06, 12.75], ["Ti", -8.26, -2.02, 19.12], ["Ti", -4.73, 8.16, 12.75], ["Ti", -7.11, 0.0, 16.97], ["Ti", -8.27, 2.04, 6.38], ["Ti", -4.7, 4.06, 17.0], ["Ti", -5.93, 6.13, 6.36], ["Ti", -7.09, 4.09, 4.25], ["Ti", -8.28, -2.05, 10.58], ["Ti", -9.43, -4.04, 8.49], ["Ti", -5.95, 2.01, 10.64], ["Ti", -7.13, 0.0, 8.51], ["Ti", 1.17, -2.03, 10.62], ["Ti", -0.01, -4.07, 8.5], ["Ti", -8.24, 10.21, 14.9], ["Ti", -9.45, 8.14, 12.75], ["Ti", -10.62, 2.06, 19.1], ["Ti", -11.77, -0.01, 17.01], ["Ti", -12.99, 2.03, 6.38], ["Ti", -9.45, 4.02, 17.0], ["Ti", -10.64, 6.09, 6.39], ["Ti", -7.11, 8.17, 17.02], ["Ti", -12.94, -1.99, 10.63], ["Ti", -10.64, 2.04, 10.62], ["Ti", -11.8, 0.01, 8.51], ["Ti", -8.27, 6.11, 10.63], ["Ti", -9.46, 4.08, 8.5], ["Co", -1.05, -6.16, 10.59], ["Co", -3.57, -2.06, 2.11], ["Co", -5.92, -2.07, 6.41], ["Co", -9.57, 0.08, 12.79], ["Co", -10.78, -2.12, 6.37], ["Co", -14.01, -3.98, 8.47]]}, "run_times": ["relaxations with the learned potential PET-MAD, and not DFT, 4 runs (210 atoms): 32 to 43 s each on 4 vCPUs (AMD EPYC, Intel Xeon).", "PBEsol test for moments, in VASP, 3 runs (210 atoms): 2,162 to 2,753 s each on 32 vCPUs (AMD EPYC, Intel Xeon).", "PBEsol relaxation, in VASP, 4 runs (210 atoms): 601 to 7,290 s each on 32 vCPUs (AMD EPYC, Intel Xeon).", "r²SCAN single point with optical matrix elements, in VASP, 6 runs (210 atoms): 2,737 to 9,349 s each on 32 vCPUs (AMD EPYC, Intel Xeon).", "PBEsol single point with optical matrix elements, in VASP, 6 runs (210 atoms): 1,251 to 2,561 s each on 32 vCPUs (AMD EPYC, Intel Xeon).", "LDA single point with optical matrix elements, in VASP, 6 runs (210 atoms): 875 to 3,815 s each on 32 vCPUs (AMD EPYC, Intel Xeon)."]}